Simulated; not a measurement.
{"formula": "Ba2YCu2InO7", "space_group": "P4/mmm", "property": "effective masses", "method": {"name": "r²SCAN without spin–orbit coupling or phonons, as the bare bands' conductivity masses, averaged over each edge's carriers at 300 K", "program": "The DFT code and BoltzTraP2 26.3.1", "known_error": "We have no test on magnets, whose masses depend strongly on the functional."}, "notes": ["A carrier's mass is the harmonic mean over directions.", "The distance to the next band is the least at one k-point, among the states within 0.1 eV of the edge.", "Spin–orbit coupling on its heavy atoms can change the masses markedly.", "The moments are held in their order, which a real crystal may have lost at 300 K. Another order, even of nearly the same energy, can halve or double a heavy mass.", "Values are capped at 50 mₑ. A heavier mass is only rough, and the interpolation's noise can make it far too light.", "The remaining notes are on the crystal's structure and ground state.", "r²SCAN binds monovalent Cu in oxides too weakly against divalent Cu and the metal, by about 0.1 eV for each Cu atom in our test against measurement. So it makes Cu₂O unstable against CuO and Cu, though the real one is stable.", "r²SCAN can choose the wrong magnetic order, or give one to a crystal that really has none."], "caution": "Some of these results are doubtful; see the notes after them.", "values": {"electron_mass_mₑ": 0.96, "electron_masses_by_direction_mₑ": {"in the ab plane": 0.64, "along c": "over 50"}, "electron_density_of_states_mass_mₑ": 2.7, "effective_density_of_conduction_states_at_300_K_per_cm3": 1.1e+20, "distance_to_the_next_conduction_band_of_its_spin_eV": 0.0, "hole_mass_mₑ": 0.53, "hole_masses_by_direction_mₑ": {"in the ab plane": 0.35, "along c": "over 50"}, "hole_density_of_states_mass_mₑ": 2.9, "effective_density_of_valence_states_at_300_K_per_cm3": 1.2e+20, "distance_to_the_next_valence_band_of_its_spin_eV": 0.0}, "structure": {"cell": {"a": 3.813, "c": 12.668}, "sites": [["Ba", "2g", 0, 0, 0.2931], ["Y", "1a", 0, 0, 0], ["Cu", "2h", 0.5, 0.5, 0.1255], ["In", "1d", 0.5, 0.5, 0.5], ["O", "1b", 0, 0, 0.5], ["O", "2h", 0.5, 0.5, 0.3414], ["O", "4i", 0, 0.5, 0.1133]], "relaxed_in": "r²SCAN", "starting_structure": "a calculated one from the Open Quantum Materials Database"}, "ground_state": {"method": "r²SCAN", "program": "dft", "energy_above_hull_meV_per_atom": 56, "magnetic_order": "antiferromagnetic"}, "notes_on_the_results": {"notes": ["Electrons: 0.64 mₑ in the ab plane and over 360 along c, with a harmonic mean of 0.96. Their density-of-states mass, with all bands and valleys, is 2.68 mₑ. Two bands of one spin meet at the edge, to within 5 meV.", "Holes: 0.35 mₑ in the ab plane and over 60 along c, with a harmonic mean of 0.53. Their density-of-states mass, with all bands and valleys, is 2.87 mₑ. At the edge's own wavevector, the next band of its spin lies 0.02 eV lower. Among the states within 0.1 eV of the edge, that vertical distance falls to zero.", "The gap of these bands, 0.40 eV, is well under HSE06's, 2.67, but HSE06 can overstate the gaps of such compounds, so either may be the nearer.", "The magnetic cell is twice as large as the crystal's primitive cell. That folds the bands, so the next band can be the same one, brought from another wavevector.", "The remaining notes are on the crystal's structure and ground state.", "Without a U, the gap in r²SCAN of a compound with moments on an open d shell can be several times too narrow."]}, "run_times": {"this_property": ["r²SCAN single point with band energies, 7 runs (26 atoms, 100 k-points, spin-polarised): from 17 s (bands at 2 k-points) to 83 s (bands at 320 k-points) on 16 vCPUs (AMD EPYC), summing to 6.2 min.", "BoltzTraP2, band interpolation and Boltzmann transport (26 atoms, 8 bands, 587 irreducible k-points): 13 s on 4 vCPUs (AMD EPYC).", "Together these used 1.7 vCPU-hours."]}}